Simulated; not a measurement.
{"material": "amorphous Si₇₂B₁₄Mg₁₄ oxide", "family": "silicate glasses and oxynitrides", "design": {"base": "Si", "second": "B", "second_percent": 14, "third": "Mg", "third_percent": 14, "fourth": null, "fourth_percent": 0, "nitrogen": 0}, "nominal_atomic_percent": {"B": 5.02, "Mg": 5.02, "O": 64.16, "Si": 25.81}, "method": "The learned potential PET-MAD-S 1.6 cooled 6 melts of about 100 atoms (starting temperature 4200 to 4500 K) at 110 to 120 K/ps, with its pressure corrected to DFT's, to 45% of their starting temperature, and then to 300 K in a few ps. r²SCAN+rVV10 then relaxed each glass's atoms and volume at 0 K. Springs kept the hot anions from pairing. So fast a quench leaves more disorder than a real glass has, and the composition may really crystallise or unmix. VASP then calculated the cells in r²SCAN+rVV10 at one k-point, without spin. A cell counts as relaxed if no force is over 0.15 eV/Å. A learned potential proposes how the ions follow a strain or a field, and directions in which it slides are pinned. That can leave one cell's modulus a fifth too high. The moduli are Voigt's averages, an upper bound. Neighbours are counted within 1.32 times the cation's usual distance to its three nearest anions, and their means are over the cations. The mean bond length averages each kind of bond's median. The formation energy is from the elements' crystals and molecules, whose runs had their own cutoff and k-meshes, with no correction. The electrons' responses are plain r²SCAN's. The spectrum is of independent electrons on a finer mesh, with the empty bands raised by HSE06's shift. Tauc's line is fitted where α is 30,000 to 200,000 per cm, and no gap is given where it ends well below the cells' lowest transitions. The index is at 633 nm, from ε∞ in a finite field, with that spectrum's dispersion.", "check_against_measurements": {"summary": "Against measurements on dense films and bulk glasses of oxides and oxynitrides, this method's mean error, and its root-mean-square error in a change, were: density 1% low and 5% (45 cases); Young's modulus 18% low and 21% (29 cases); index 1% high and 3% (34 cases); dielectric constant κ 3% low and 37% (76 cases); Tauc gap 13% low and 23% (31 cases, and 1 with no value). Over amorphous materials of all sorts, they were 1% high and 2% for 50 bond lengths, and 1% high and 13% for 53 coordination numbers. No formation energy or thermal conductivity was compared.", "properties": {"density": {"bar": "met", "least_change_taken_as_resolved": "12%"}, "Young's modulus": {"bar": "missed, with an error in a change of 21% (23% among films), against a bar of 11% and 64% for predicting no change", "least_change_taken_as_resolved": "26%"}, "refractive index": {"bar": "missed, with an error in a change of 4.1% among films, against a bar of 3.5% and 19% for predicting no change", "least_change_taken_as_resolved": "7%"}, "dielectric constant κ": {"bar": "missed, with an error in a change of 37% (45% among films), against a bar of 15% and 90% for predicting no change", "least_change_taken_as_resolved": "57%"}, "Tauc gap": {"bar": "missed, with an error in a change of 23%, against a bar of 9% and 39% for predicting no change", "least_change_taken_as_resolved": "26%"}, "mean bond length": {"bar": "missed, with an error in a change of 2.7% among films, against a bar of 2% and 22% for predicting no change", "least_change_taken_as_resolved": "4%"}, "mean coordination number": {"bar": "missed, with an error in a change of 13% (15% among films), against a bar of 10% and 69% for predicting no change", "least_change_taken_as_resolved": "17%"}}}, "density_g_per_cm3": {"mean": 2.32, "standard_error": 0.062, "cells": 6}, "youngs_modulus_gpa": {"mean": 65.763, "standard_error": 4.765, "cells": 6}, "refractive_index": {"mean": 1.499, "standard_error": 0.021, "cells": 4}, "static_dielectric_constant": {"mean": 4.621, "standard_error": 0.271, "cells": 4}, "tauc_gap_ev": {"mean": 6.959, "standard_error": 0.072, "cells": 4}, "mean_coordination": {"mean": 3.935, "standard_error": 0.017, "cells": 6}, "mean_bond_length_angstrom": {"mean": 1.652, "standard_error": 0.004, "cells": 6}, "formation_energy_ev_per_atom": {"mean": -2.904, "standard_error": 0.007, "cells": 6}, "reuss_lower_bound_on_youngs_modulus_gpa": 53.547, "neighbours": {"B": {"O": {"number": 3.067, "median_distance_angstrom": 1.372}}, "Mg": {"O": {"number": 4.4, "median_distance_angstrom": 2.005}}, "O": {"B": {"number": 0.238, "median_distance_angstrom": 1.372}, "Mg": {"number": 0.341, "median_distance_angstrom": 2.005}, "Si": {"number": 1.618, "median_distance_angstrom": 1.619}}, "Si": {"O": {"number": 4.013, "median_distance_angstrom": 1.619}}}, "spectrum": {"note": "Near and below the gap it includes the defect states that so fast a quench leaves.", "photon_energy_ev": [6.0, 6.5, 7.0, 7.5, 8.0, 8.5, 9.0, 9.5, 10.0], "epsilon_2": [0.009, 0.026, 0.058, 0.098, 0.174, 0.282, 0.503, 0.735, 1.06]}, "notes_on_the_results": {"remarks": ["HSE06's highest filled and lowest empty levels at Γ, which may be a defect's, lie 5.16, 5.51, 5.80, 5.46 eV apart in the cells. It puts the six levels on each side of the gap 1.11 eV further apart, on average, than r²SCAN does.", "Tauc's line is fitted to the cells' mean r²SCAN spectrum of independent electrons, raised by that much, where α is 30,000 to 200,000 cm⁻¹. α first reaches 10,000 cm⁻¹ at 6.80 eV and 100,000 cm⁻¹ at 8.85 eV.", "The cells' own indices are 1.530, 1.499, 1.527, 1.439, and those cells' mean density is 2.324 g/cm³."]}, "run_times": ["melt and quench on the learned potential PET-MAD-S 1.6 (with VASP's single points, to correct its pressure), 6 runs (98 to 103 atoms): 4,143 to 5,818 s each on 4 vCPUs (AMD EPYC).", "r²SCAN+rVV10 relaxation in VASP, 6 runs (98 to 103 atoms): 178 to 728 s each on 16 vCPUs (AMD EPYC, Intel Xeon).", "r²SCAN response to a field in VASP, 4 runs (98 to 103 atoms): 696 to 1,088 s each on 16 vCPUs (AMD EPYC, Intel Xeon).", "r²SCAN+rVV10 force constants in VASP, 4 runs (98 to 103 atoms): 374 to 666 s each on 16 vCPUs (Intel Xeon).", "r²SCAN+rVV10 elastic constants in VASP, 6 runs (98 to 103 atoms): 578 to 1,469 s each on 16 vCPUs (AMD EPYC, Intel Xeon).", "HSE06 levels in VASP, 4 runs (98 to 103 atoms): 99 to 149 s each on 16 vCPUs (AMD EPYC).", "r²SCAN optical spectrum in VASP, 4 runs (98 to 103 atoms): 390 to 648 s each on 16 vCPUs (AMD EPYC, Intel Xeon).", "r²SCAN response to a field in VASP (again, by damped steps, as the Born charges had missed their sum rule) (98 atoms): 1,240 s on 16 vCPUs (AMD EPYC)."]}